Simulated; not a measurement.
{"material": "amorphous Ge₃₃S₃₇Se₃₀", "nominal_atomic_percent": {"Ge": 33.0, "S": 37.0, "Se": 30.0}, "how_its_cells_were_made": "A learned potential (a NEP) cooled 6 melts of about 100 atoms (starting temperature 1200 K) at 0.7 K/ps, under 0.3 GPa, and another, PET-MAD, annealed them. VASP, in r²SCAN+rVV10 without spin, then relaxed each glass's atoms and volume at 0 K. The melts were cooled under a load, which was chosen to bring six trial glasses near their measured densities. So fast a quench leaves more disorder than a real glass has, and the composition may really crystallise or unmix.", "cell": "Number 4 of 6. One cell's values scatter about the glass's.", "atoms_in_the_cell": {"Ge": 33, "S": 37, "Se": 30}, "structure": {"method": "A learned potential's quench, last relaxed in r²SCAN+rVV10 by our DFT code.", "cubic_cell_side_angstrom": 14.449, "positions_angstrom": {"Ge": [[6.32, 2.33, 12.6], [12.89, 7.95, 3.77], [2.5, 11.78, 6.56], [0.61, 2.37, 0.26], [8.65, 5.66, 7.06], [9.72, 12.31, 10.13], [5.66, 5.34, 12.36], [0.62, 9.76, 10.91], [0.53, 1.09, 5.17], [3.37, 3.34, 14.19], [13.33, 0.53, 2.5], [13.66, 12.21, 5.67], [1.76, 3.74, 7.46], [4.57, 12.54, 12.24], [6.84, 14.26, 10.23], [9.92, 1.91, 2.73], [8.24, 4.32, 0.86], [11.04, 12.3, 7.04], [8.91, 2.83, 5.33], [7.79, 6.72, 9.94], [13.99, 3.94, 9.43], [4.78, 12.84, 3.98], [4.23, 12.45, 0.7], [13.57, 8.11, 12.79], [10.67, 5.72, 10.37], [9.3, 0.52, 7.97], [13.04, 4.43, 12.65], [7.69, 6.76, 2.4], [5.39, 9.72, 2.72], [13.43, 5.29, 5.51], [12.23, 9.6, 1.34], [3.57, 0.72, 6.23], [3.11, 10.51, 9.65]], "S": [[13.02, 8.91, 10.74], [2.78, 12.93, 13.52], [10.9, 8.74, 2.92], [9.09, 13.25, 6.59], [3.05, 11.5, 4.44], [4.14, 10.84, 7.73], [7.59, 4.24, 13.07], [9.74, 7.76, 10.28], [9.84, 11.53, 12.19], [1.8, 2.57, 12.8], [1.57, 4.86, 9.43], [0.06, 0.21, 0.61], [13.26, 2.78, 11.17], [5.77, 6.83, 4.72], [6.53, 11.59, 3.31], [6.65, 8.45, 1.37], [4.06, 14.03, 2.25], [9.39, 6.2, 1.04], [6.63, 4.75, 2.29], [8.2, 1.21, 3.95], [10.75, 10.9, 8.76], [14.34, 2.48, 7.79], [2.1, 13.82, 7.32], [5.1, 1.91, 14.4], [6.37, 7.26, 11.63], [2.68, 1.5, 4.41], [2.04, 8.56, 9.68], [9.28, 2.38, 0.63], [11.88, 8.06, 14.19], [2.17, 3.25, 1.6], [7.5, 12.16, 9.87], [10.46, 14.41, 9.82], [11.0, 5.32, 12.53], [11.15, 0.05, 2.55], [5.47, 14.05, 5.73], [11.74, 11.16, 5.26], [0.59, 10.63, 6.48]], "Se": [[5.11, 3.51, 10.93], [3.83, 2.49, 7.79], [13.5, 5.85, 3.06], [12.92, 7.76, 6.07], [8.7, 4.49, 9.7], [1.58, 5.02, 5.55], [10.54, 2.25, 7.0], [10.44, 3.92, 3.86], [7.97, 0.77, 12.11], [0.18, 13.27, 3.72], [4.63, 8.71, 4.75], [1.26, 11.92, 10.16], [7.1, 1.29, 8.42], [4.01, 5.64, 13.97], [14.24, 9.58, 2.56], [6.72, 7.07, 7.93], [4.51, 14.25, 10.59], [3.58, 10.26, 1.31], [12.03, 11.57, 12.77], [7.95, 7.4, 4.68], [7.08, 3.96, 6.19], [0.3, 6.05, 12.51], [12.43, 5.67, 8.83], [13.88, 2.55, 3.46], [12.91, 13.72, 7.34], [6.25, 12.52, 13.91], [4.69, 10.36, 11.39], [11.79, 11.85, 0.6], [12.97, 3.47, 0.34], [0.88, 9.59, 13.28]]}}, "density": {"method": "The volume that VASP's r²SCAN+rVV10 gave after the learned potential's quench.", "known_error": "It was about 4% under the measured density in 32 chalcogenide glasses and films.", "g_per_cm3": 3.28}, "thermal_conductivity": {"method": "Calculated by the harmonic theory of Allen and Feldman, in r²SCAN+rVV10 without spin, by our plane-wave PAW DFT code. That relaxed the cell's atoms again at its volume, to 0.003 eV/Å, and found its force constants by perturbation theory, at 300 eV and Γ. They were interpolated to 4×4×4 wavevectors, with the long-ranged forces of the Born charges. A mode's diffusivity sums its couplings to the others by the heat flux, and we gave that sum's delta function a Gaussian's standard deviation of 0.53 meV, which is four spacings of the lower half of the modes. The modes have Bose–Einstein statistics, and the structure is frozen at every temperature. Anharmonicity, the long free paths of sound waves, any electrons' heat and a film's interfaces are left out.", "known_error": "It usually reads low, and it failed its check on changes. For about 35 chalcogenide glasses and films at room temperature, it gave a median of about 0.75 of the measured value, and 0.6 to 1.15 for eight in ten. Most bulk selenides read about 0.7, as did Ge₂Sb₂Te₅, the best-measured film, while one laboratory's films and two Te-rich glasses mostly read high. It followed the changes among bulk Ge–Ga–Se glasses, but among like tellurides it did worse than assuming none. Other temperatures are unchecked, and many such glasses soften or crystallise below 600 K.", "at_300_k_w_per_m_k": 0.161, "along_x_y_and_z_at_300_k_w_per_m_k": [0.143, 0.132, 0.209], "by_temperature_w_per_m_k": {"100 K": 0.138, "150 K": 0.15, "200 K": 0.156, "250 K": 0.159, "300 K": 0.161, "400 K": 0.164, "500 K": 0.165, "600 K": 0.165}}, "dielectric_response": {"method": "Perturbation theory in r²SCAN+rVV10 by our DFT code, on one shifted k-point, with the ions' part from the harmonic modes at Γ. One soft mode can dominate that part in a cell.", "known_error": "These weren't checked against measurements, and defect levels in a quenched cell's gap can inflate them. In 99 chalcogenide cells the electronic constant was a median 6% above that of a method in VASP, and the static one 9%.", "electronic_dielectric_constant": 4.96, "static_dielectric_constant": 7.18, "mean_born_charges_e": {"Ge": 2.38, "S": -1.32, "Se": -0.99}}, "run_times": ["r²SCAN+rVV10 relaxation, perturbation theory with a field and Allen–Feldman sums in our DFT code (100 atoms): 773 s on 16 vCPUs (AMD EPYC)."]}